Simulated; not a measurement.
{"material": "amorphous B₆₉P₂₃Sr₈ oxide", "family": "silicate glasses and oxynitrides", "design": {"base": "B", "second": "P", "second_percent": 23, "third": "Sr", "third_percent": 8, "fourth": null, "fourth_percent": 0, "nitrogen": 0}, "nominal_atomic_percent": {"B": 25.65, "O": 62.83, "P": 8.55, "Sr": 2.97}, "method": "One cell of this glass, which learned potentials quenched from the melt and DFT then relaxed. One cell's values scatter about the glass's. Springs kept the hot anions from pairing. So fast a quench leaves more disorder than a real glass has, and the composition may really crystallise or unmix. VASP then calculated the cells in r²SCAN+rVV10 at one k-point, without spin. A cell counts as relaxed if no force is over 0.15 eV/Å. A learned potential proposes how the ions follow a strain or a field, and directions in which it slides are pinned. That can leave one cell's modulus a fifth too high. The moduli are Voigt's averages, an upper bound. Neighbours are counted within 1.32 times the cation's usual distance to its three nearest anions, and their means are over the cations. The mean bond length averages each kind of bond's median. The formation energy is from the elements' crystals and molecules, whose runs had their own cutoff and k-meshes, with no correction. The electrons' responses are plain r²SCAN's. The spectrum is of independent electrons on a finer mesh, with the empty bands raised by HSE06's shift. Tauc's line is fitted where α is 30,000 to 200,000 per cm, and no gap is given where it ends well below the cells' lowest transitions. The index is at 633 nm, from ε∞ in a finite field, with that spectrum's dispersion.", "check_against_measurements": {"summary": "Against measurements on dense films and bulk glasses of oxides and oxynitrides, this method's mean error, and its root-mean-square error in a change, were: density 1% low and 5% (45 cases); Young's modulus 18% low and 21% (29 cases); index 1% high and 3% (34 cases); dielectric constant κ 3% low and 37% (76 cases); Tauc gap 13% low and 23% (31 cases, and 1 with no value). Over amorphous materials of all sorts, they were 1% high and 2% for 50 bond lengths, and 1% high and 13% for 53 coordination numbers. No formation energy or thermal conductivity was compared.", "properties": {"density": {"bar": "met", "least_change_taken_as_resolved": "12%"}, "Young's modulus": {"bar": "missed, with an error in a change of 21% (23% among films), against a bar of 11% and 64% for predicting no change", "least_change_taken_as_resolved": "26%"}, "refractive index": {"bar": "missed, with an error in a change of 4.1% among films, against a bar of 3.5% and 19% for predicting no change", "least_change_taken_as_resolved": "7%"}, "dielectric constant κ": {"bar": "missed, with an error in a change of 37% (45% among films), against a bar of 15% and 90% for predicting no change", "least_change_taken_as_resolved": "57%"}, "Tauc gap": {"bar": "missed, with an error in a change of 23%, against a bar of 9% and 39% for predicting no change", "least_change_taken_as_resolved": "26%"}, "mean bond length": {"bar": "missed, with an error in a change of 2.7% among films, against a bar of 2% and 22% for predicting no change", "least_change_taken_as_resolved": "4%"}, "mean coordination number": {"bar": "missed, with an error in a change of 13% (15% among films), against a bar of 10% and 69% for predicting no change", "least_change_taken_as_resolved": "17%"}}}, "atoms_in_the_cell": {"B": 25, "O": 63, "P": 9, "Sr": 3}, "density_g_per_cm3": 2.554, "youngs_modulus_gpa": 37.322, "mean_coordination": 3.703, "mean_bond_length_angstrom": 1.588, "formation_energy_ev_per_atom": -2.546, "static_dielectric_constant": 5.095, "refractive_index": 1.55, "tauc_gap_ev": 7.477, "bulk_modulus_gpa": 24.882, "shear_modulus_gpa": 14.929, "electronic_dielectric_constant": 2.373, "hse06_gap_between_levels_at_gamma_ev": 6.209, "failures": [], "structure_from_the_learned_potential": {"cubic_cell_side_angstrom": 10.524, "positions_angstrom": {"B": [[4.401, 0.713, 7.009], [10.27, 3.532, 3.616], [9.755, 6.875, 5.817], [9.129, 9.634, 0.328], [4.727, 1.581, 0.179], [6.526, 5.875, 2.791], [0.807, 2.848, 0.482], [2.837, 6.353, 0.36], [0.793, 0.338, 0.715], [6.107, 6.422, 8.78], [9.882, 3.828, 9.252], [2.412, 9.722, 7.809], [8.851, 5.416, 2.615], [3.678, 2.363, 8.544], [8.075, 7.445, 7.422], [9.693, 6.277, 9.024], [5.541, 6.661, 0.688], [0.55, 2.142, 5.591], [0.828, 4.86, 5.603], [10.141, 1.148, 3.726], [4.866, 4.007, 2.572], [1.852, 3.26, 7.199], [0.466, 9.0, 6.571], [2.478, 4.262, 1.729], [2.854, 8.559, 9.863]], "O": [[3.756, 9.523, 0.032], [4.246, 4.77, 5.782], [8.836, 10.088, 9.48], [1.924, 9.204, 8.987], [1.233, 4.427, 6.884], [10.518, 7.447, 2.124], [10.408, 6.605, 10.176], [10.147, 5.609, 5.576], [4.235, 6.462, 0.829], [0.559, 3.546, 4.742], [3.856, 7.831, 8.922], [10.067, 9.796, 7.285], [10.493, 9.819, 0.672], [4.953, 5.675, 8.383], [8.742, 8.243, 0.501], [2.917, 6.458, 7.089], [9.894, 2.328, 3.076], [7.476, 8.978, 3.232], [8.221, 10.449, 1.213], [0.453, 1.553, 0.232], [1.948, 5.625, 4.941], [3.764, 1.954, 9.871], [6.951, 0.822, 3.158], [5.59, 5.04, 3.297], [7.694, 8.933, 7.49], [3.526, 10.459, 7.787], [7.442, 4.008, 10.119], [5.327, 2.681, 3.155], [7.596, 3.217, 7.202], [6.271, 6.823, 10.045], [6.347, 6.771, 1.815], [7.549, 2.952, 4.395], [8.163, 0.833, 7.533], [2.114, 5.508, 1.284], [7.782, 5.709, 3.416], [1.611, 2.132, 6.48], [7.467, 2.917, 1.869], [1.748, 9.406, 6.629], [9.914, 4.686, 3.023], [9.711, 2.228, 6.191], [5.361, 4.008, 1.115], [3.73, 9.383, 2.607], [2.714, 5.708, 9.51], [5.046, 0.298, 5.956], [9.593, 2.603, 8.642], [9.184, 7.303, 8.325], [2.294, 7.675, 0.311], [0.138, 3.84, 10.354], [6.906, 6.653, 7.728], [6.066, 1.913, 0.013], [4.548, 1.993, 7.577], [9.526, 4.987, 8.63], [4.43, 0.887, 1.343], [1.758, 3.135, 1.411], [8.418, 7.086, 6.06], [0.148, 7.921, 5.81], [2.626, 3.196, 8.317], [8.806, 5.878, 1.316], [9.387, 0.028, 3.437], [0.546, 1.055, 4.684], [3.486, 4.109, 2.619], [1.992, 0.163, 1.431], [3.882, 7.141, 4.861]], "P": [[8.035, 10.238, 2.713], [6.608, 3.289, 0.543], [3.455, 10.189, 1.37], [6.824, 2.404, 3.245], [9.694, 7.114, 0.939], [8.745, 2.324, 7.359], [3.346, 5.929, 5.599], [3.587, 6.401, 8.489], [8.704, 9.958, 7.99]], "Sr": [[5.356, 9.152, 4.49], [6.733, 4.872, 5.765], [2.163, 7.403, 2.959]]}}, "structure_relaxed_by_dft": {"cubic_cell_side_angstrom": 10.577, "positions_angstrom": {"B": [[4.421, 0.721, 7.096], [10.3, 3.542, 3.646], [9.826, 6.896, 5.891], [9.182, 9.669, 0.347], [4.775, 1.596, 0.209], [6.529, 5.929, 2.794], [0.77, 2.856, 0.48], [2.846, 6.365, 0.337], [0.797, 0.339, 0.693], [6.114, 6.482, 8.804], [9.922, 3.851, 9.277], [2.408, 9.808, 7.897], [8.869, 5.451, 2.652], [3.704, 2.381, 8.618], [8.108, 7.494, 7.472], [9.72, 6.302, 9.084], [5.555, 6.701, 0.675], [0.562, 2.124, 5.613], [0.834, 4.86, 5.634], [10.205, 1.145, 3.736], [4.911, 4.044, 2.54], [1.86, 3.256, 7.241], [0.475, 9.038, 6.666], [2.486, 4.252, 1.702], [2.853, 8.592, 9.911]], "O": [[3.782, 9.528, 0.037], [4.279, 4.813, 5.796], [8.874, 10.111, 9.547], [1.917, 9.276, 9.074], [1.247, 4.429, 6.917], [0.021, 7.458, 2.122], [10.439, 6.616, 10.243], [10.216, 5.633, 5.617], [4.246, 6.49, 0.808], [0.544, 3.555, 4.775], [3.825, 7.872, 8.935], [10.121, 9.83, 7.368], [10.55, 9.868, 0.685], [4.959, 5.741, 8.398], [8.806, 8.274, 0.533], [2.924, 6.466, 7.105], [9.939, 2.331, 3.096], [7.471, 9.086, 3.276], [8.27, 10.481, 1.234], [0.436, 1.556, 0.219], [1.971, 5.617, 4.959], [3.821, 2.01, 9.956], [7.048, 0.894, 3.146], [5.576, 5.102, 3.292], [7.75, 8.992, 7.538], [3.503, 10.572, 7.889], [7.496, 4.004, 10.118], [5.412, 2.722, 3.116], [7.669, 3.203, 7.191], [6.285, 6.856, 10.078], [6.358, 6.825, 1.809], [7.613, 3.025, 4.378], [8.236, 0.831, 7.604], [2.134, 5.506, 1.258], [7.782, 5.756, 3.432], [1.616, 2.129, 6.514], [7.547, 2.991, 1.85], [1.753, 9.472, 6.717], [9.906, 4.695, 3.074], [9.765, 2.165, 6.205], [5.453, 4.085, 1.095], [3.699, 9.426, 2.603], [2.724, 5.728, 9.528], [5.061, 0.254, 6.057], [9.662, 2.628, 8.641], [9.193, 7.337, 8.409], [2.295, 7.686, 0.293], [0.102, 3.848, 10.4], [6.91, 6.731, 7.751], [6.116, 1.936, 0.076], [4.585, 2.006, 7.655], [9.572, 5.017, 8.661], [4.473, 0.843, 1.337], [1.714, 3.146, 1.423], [8.486, 7.114, 6.124], [0.177, 7.935, 5.929], [2.631, 3.185, 8.368], [8.85, 5.92, 1.35], [9.435, 0.027, 3.45], [0.575, 1.055, 4.681], [3.526, 4.067, 2.55], [2.028, 0.187, 1.36], [3.875, 7.174, 4.88]], "P": [[8.079, 10.311, 2.735], [6.674, 3.327, 0.527], [3.469, 10.225, 1.352], [6.91, 2.466, 3.222], [9.748, 7.136, 0.955], [8.812, 2.312, 7.373], [3.358, 5.951, 5.614], [3.582, 6.437, 8.505], [8.758, 10.005, 8.059]], "Sr": [[5.315, 9.235, 4.503], [6.761, 4.875, 5.804], [2.204, 7.403, 2.93]]}}, "run_times": ["melt and quench on the learned potential PET-MAD-S 1.6 (with VASP's single points, to correct its pressure), 6 runs (99 to 100 atoms): 6,708 to 10,447 s each on 4 vCPUs (AMD EPYC).", "r²SCAN+rVV10 relaxation in VASP, 6 runs (99 to 100 atoms): 218 to 578 s each on 16 vCPUs (AMD EPYC).", "r²SCAN response to a field in VASP, 4 runs (99 to 100 atoms): 1,198 to 1,884 s each on 16 vCPUs (AMD EPYC).", "r²SCAN response to a field in VASP (again, by damped steps, as the Born charges had missed their sum rule), 2 runs (99 to 100 atoms): 1,043 to 1,877 s each on 16 vCPUs (AMD EPYC, Intel Xeon).", "r²SCAN+rVV10 force constants in VASP, 4 runs (99 to 100 atoms): 675 to 942 s each on 16 vCPUs (AMD EPYC).", "r²SCAN+rVV10 elastic constants in VASP, 5 runs (99 to 100 atoms): 787 to 1,000 s each on 16 vCPUs (AMD EPYC).", "HSE06 levels in VASP, 4 runs (99 to 100 atoms): 121 to 187 s each on 16 vCPUs (AMD EPYC).", "r²SCAN optical spectrum in VASP, 4 runs (99 to 100 atoms): 360 to 721 s each on 16 vCPUs (AMD EPYC).", "r²SCAN+rVV10 elastic constants in VASP, with no result: 819 s on 16 vCPUs (AMD EPYC)."]}